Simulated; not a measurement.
{"step": "HCOOH* → HCO* + OH*", "covered_by": "(CH3)3CN*, 5 in the cell, or 2.9 a nm²", "face": "Mo(110)", "about": "Part of a network of reactions for the thermal atomic layer deposition of Mo on itself. The slab was cut from the crystal at rev-vdW-DF2's lattice (a = 3.149 Å), and is 6.7 Å thick, with its lowest 50% of atoms held. In rev-vdW-DF2's tests of this slab with Cl, CO and an adatom, a finer k-mesh than the energies' moved an energy of adsorption by up to 0.03 eV (1.5%), a wider cell (where the site was the same) by 0.02 eV (0.8%), and more held layers by 0.02 eV (0.9%), where the percentages are of those energies' mean size. ", "method": "Plane-wave PAW DFT in our DFT code. rev-vdW-DF2 made the structures and vibrations, from starts that learned potentials proposed, and r²SCAN+rVV10, optB88-vdW and RPBE are single points on those structures. optB88-vdW is close kin to rev-vdW-DF2, so their agreement shows little. RPBE has no dispersion, so it binds large fragments too weakly, to the slab and to each other. A star marks what is adsorbed. Energies are electronic, with no zero-point energy unless they say so. PET-MAD ran with D3 dispersion. The slab is Mo100, with its lowest 50 atoms held, in a cell of 1.75 nm² by 25 Å, with a dipole correction. Its k-mesh is 2×2 shifted for structures and 3×3 for energies, which are extrapolated from a Gaussian smearing of 0.2 eV. Each energy had a search for lower electronic states. rev-vdW-DF2's also tested for a magnet, and the other methods have spin only where it found one. In a bond or a structure the slab's atoms are marked (s) and the layer's (l), and z is from the slab's highest atom under the layer alone. Atoms count as bonded within 1.22 times the sum of their covalent radii plus 0.1 Å, and hollows of different stacking aren't told apart. Wavenumbers are with the slab held still, so by the reduced mass the stretch of a bond to one of its atoms is too low, by up to about half where that atom is much the lighter. The layer is held still too, so the stretch of a heavy atom's bond to one of its light atoms can be several times too low. The layer's copies are spectators, and whatever the equation names is added to them. Every structure has that same count, which stay whole on the slab but are arranged anew, and its energy is taken against the layer alone, as its own search arranged it, which needn't be the lowest way. What is added can squeeze the spectators into the rest of a small cell, which can cost more than on a wide face at this coverage. Only a metal atom that is added, bare or in a complex, may bond to spectators, and not if one of its ligands is their like. Any other bond to one counts as another species, and so as another step. Whether such a layer would form, or last at a process's temperature, isn't tested here. Each reactant and product is at its lowest found, in a cell of its own with the whole layer.", "the_layer_alone_in_rev-vdW-DF2": {"copies_by_their_bonds": {"N to 3 Mo": 5}}, "search": "The learned potential PET-MAD began 18 scans and 40 guesses with the bonds half made, tried tops in 112 further arrangements of the spectators, and refined the lowest. DFT tried 3 of its lowest paths, and a lower one may exist. Moves between sites, of the spectators too, are taken to be faster than the step.", "known_errors": ["Against 15 barriers of small molecules on Ru, Rh, Ir and NiAl, derived from measurements (three are those of functionals that match molecular beams, one of them RPBE), the mean absolute error was 0.41 eV (46% of the mean size) in rev-vdW-DF2, 0.50 (55%) in r²SCAN+rVV10, 0.35 (39%) in optB88-vdW and 0.16 (18%) in RPBE. On average rev-vdW-DF2 put the 7 from the gas 0.56 eV (77%) too low, the 5 splittings on the surface 0.29 eV (31%) too low and the 3 recombinations 0.28 eV (22%) too high. In rev-vdW-DF2, 29 differences between them of over 0.2 eV (0.87 on average) were 58% off, and 86% had the right sign. So rev-vdW-DF2 missed our pass mark (0.2 eV and 25%, with differences under 50% off and 85% right in sign). RPBE met it. Trends between faces are barely tested. No measured case had a halogen, a precursor or a large ligand, or was on Mo or a silicide.", "That check is of clean faces. Among spectators only two values were checked, water's binding among O on Ru and CO's barrier to burning among O on Rh (with 0.44 of a layer, against the measured 0.5), and the mean absolute error was 0.18 eV (20% of the mean size) in rev-vdW-DF2, 0.33 (37%) in r²SCAN+rVV10, 0.18 (21%) in optB88-vdW and 0.27 (30%) in RPBE. These are too few for a pass.", "A lower arrangement may exist. A fragment that is no step's reactant has seldom had such a start.", "Of 161 random states and tops on covered faces, a search twice as long from another seed found one lower by over 0.1 eV for 29 (18%), by 1.12 eV at most, and only a higher one for 25. It found one for 1 of the 2 that had none.", "In 14 random cases with no spin in the narrower cells, VASP's r²SCAN+rVV10 gave the saddles' heights over their two ends within 0.008 eV of this program's on average (1.0% of their mean size), and 0.04 eV at worst."], "outcome": "The top is a saddle that was converged on DFT's forces, with a negative curvature along its mode. DFT relaxations from its two sides gave the structures before and after it. Those could stop at 0.05 eV/Å, so either may be a shelf and no true minimum.", "top_above_the_reactants_eV": {"covered": {"rev-vdW-DF2": 0.33, "r²SCAN+rVV10": 0.36, "optB88-vdW": 0.28, "RPBE": 0.37, "range": "0.09 eV, 27% of their mean size (0.08 eV without RPBE)"}, "clean": {"rev-vdW-DF2": 0.25, "r²SCAN+rVV10": 0.28, "optB88-vdW": 0.22, "RPBE": 0.21}}, "top_above_the_free_molecule_eV": {"covered": {"rev-vdW-DF2": -0.95, "r²SCAN+rVV10": -1.19, "optB88-vdW": -1.02, "RPBE": 0.5, "range": "1.69 eV, 185% of their mean size (0.24 eV without RPBE)", "signs": "differ, but only by RPBE's"}, "clean": {"rev-vdW-DF2": -1.44, "r²SCAN+rVV10": -1.65, "optB88-vdW": -1.5, "RPBE": -0.46}}, "top_above_the_products_eV": {"covered": {"rev-vdW-DF2": 1.79, "r²SCAN+rVV10": 1.85, "optB88-vdW": 1.79, "RPBE": 1.8, "range": "0.06 eV, 3% of their mean size (0.06 eV without RPBE)"}, "clean": {"rev-vdW-DF2": 1.75, "r²SCAN+rVV10": 1.91, "optB88-vdW": 1.72, "RPBE": 1.6}}, "reaction_energy_eV": {"covered": {"rev-vdW-DF2": -1.46, "r²SCAN+rVV10": -1.49, "optB88-vdW": -1.51, "RPBE": -1.42, "range": "0.09 eV, 6% of their mean size (0.05 eV without RPBE)", "signs": "agree"}, "clean": {"rev-vdW-DF2": -1.5, "r²SCAN+rVV10": -1.63, "optB88-vdW": -1.49, "RPBE": -1.39}}, "rise_of_the_top_from_the_clean_face_eV": {"rev-vdW-DF2": 0.49, "r²SCAN+rVV10": 0.46, "optB88-vdW": 0.48, "RPBE": 0.96, "range": "0.50 eV, 84% of their mean size (0.03 eV without RPBE)", "signs": "agree"}, "rates": {"about": "By transition-state theory, at kT/h over the highest in free energy of the top and the two sides, with no tunnelling, diffusion or count of equivalent paths. Where two fragments meet, a constant is per site, and is to be multiplied by both coverages. The adsorbate's atoms vibrate harmonically on a rigid slab, with imaginary modes and those under 50 cm⁻¹ raised to that, which understates the entropy of what is loosely bound. They leave out the layer's own vibrations and the entropy of its arrangements.", "°C": [200, 300, 400], "forward": {"rev-vdW-DF2_zero_point_change_to_the_top_eV": -0.07, "rev-vdW-DF2_prefactor_over_the_top_at_300_°C_per_s": "8.0e+12", "log10_rate_constant_per_s": {"rev-vdW-DF2": [10.0, 10.6, 11.0], "r²SCAN+rVV10": [9.7, 10.3, 10.8], "optB88-vdW": [10.5, 11.0, 11.3], "RPBE": [9.6, 10.2, 10.7], "range": [0.9, 0.8, 0.6], "range_without_RPBE": [0.8, 0.7, 0.5]}}, "backward": {"rev-vdW-DF2_zero_point_change_to_the_top_eV": 0.01, "rev-vdW-DF2_prefactor_over_the_top_at_300_°C_per_s": "7.4e+12", "log10_rate_constant_per_s": {"rev-vdW-DF2": [-6.4, -3.0, -0.6], "r²SCAN+rVV10": [-7.0, -3.5, -1.1], "optB88-vdW": [-6.4, -3.0, -0.6], "RPBE": [-6.4, -3.0, -0.7], "range": [0.6, 0.5, 0.5], "range_without_RPBE": [0.6, 0.5, 0.5]}}, "from_the_gas": {"about": "Of an ideal gas that is trapped at every collision, and then either leaves or takes this step, on 15 sites a nm². It assumes a free way to where the path begins, which may be a ready hole in the layer, so the real chance may be orders of magnitude lower.", "collisions_per_site_and_s_at_10_Pa": [12000.0, 11000.0, 10000.0], "log10_chance_per_collision_if_the_way_in_is_free": {"rev-vdW-DF2": [0.0, 0.0, 0.0], "r²SCAN+rVV10": [0.0, 0.0, 0.0], "optB88-vdW": [0.0, 0.0, 0.0], "RPBE": [-9.9, -8.9, -8.2], "range": [9.9, 8.9, 8.2], "range_without_RPBE": [0.0, 0.0, 0.0]}}}, "in_rev-vdW-DF2": {"apart": {"HCOOH*": "O to 2 Mo; C to 3 Mo; O to 1 Mo", "HCO*": "C to 3 Mo; O to 2 Mo", "OH*": "O to 3 Mo"}, "along_the_path": {"before": {"eV_against_the_top_on_the_structures_mesh": -0.3, "parting_C2–O4_Å": 1.49, "bonded": "O to 2 Mo; C to 1 Mo; O to 1 Mo"}, "top": {"eV_against_the_top_on_the_structures_mesh": 0.0, "parting_C2–O4_Å": 1.74, "bonded": "O to 2 Mo (×2); C to 1 Mo"}, "after": {"eV_against_the_top_on_the_structures_mesh": -1.4, "parting_C2–O4_Å": 3.05, "bonded": "O to 2 Mo; C to 2 Mo; O to 3 Mo"}}, "at_the_top": {"bonds_to_the_slab_Å": {"O1–Mo(s)": [2.12, 2.31], "C2–Mo(s)": [2.19], "O4–Mo(s)": [2.19, 2.34]}, "own_bonds_Å": {"O1–C2": 1.36, "C2–H3": 1.11, "C2–O4": 1.74, "O4–H5": 0.98}, "bader_charge_e": -1.19, "bader_charges_e": {"O1": -1.14, "C2": 0.45, "H3": 0.03, "O4": -1.07, "H5": 0.54}, "work_function_eV": {"the_layer_alone": 3.5, "with_it": 3.4}, "wavenumbers_cm-1": "350i 174 182 213 348 363 437 463 529 801 1043 1058 1199 2877 3491", "to_the_nearest_spectators_Å": ["H5–H(l) 1.91", "O1–H(l) 2.16", "H3–H(l) 2.19"], "structure_Å": "O1 0.00 0.00 1.64; C2 -1.33 -0.26 1.76; H3 -1.61 -0.55 2.80; O4 -1.92 1.38 1.75; H5 -1.85 1.90 2.58; Mo(s) -0.40 1.55 -0.02; Mo(s) 0.59 -1.08 -0.08; Mo(s) -2.26 -1.03 -0.07; Mo(s) -3.24 1.61 0.02; H(l) -2.89 3.42 3.08; H(l) 1.48 0.84 2.97; H(l) -3.20 -2.05 2.89"}}, "notes": ["Some of the clean face's values are from a cell of another width.", "In RPBE the reactant lies above the free molecule at this structure, so barriers and rates from that state mean little there."], "doubts": ["The barrier to getting through the layer from the gas has no estimate here, and may be what limits this step."], "run_times": ["a search for a fragment's layers with the learned potential PET-MAD (226 atoms): 4,236 s on 16 vCPUs (AMD EPYC).", "anneals by molecular dynamics, and relaxations with a learned potential, and not DFT (170 atoms): 142 s on one shared H100.", "relaxations with a learned potential, and not DFT (170 atoms): 2 s on one shared H100.", "rev-vdW-DF2 relaxation of a slab in our DFT code, 4 runs (170 atoms): 277 to 563 s each on 16 vCPUs (AMD EPYC).", "a run of our DFT code that needed more memory, 2 runs (170 to 175 atoms): 297 to 484 s each on 16 vCPUs (AMD EPYC, Intel Xeon).", "rev-vdW-DF2 single point on a slab in our DFT code, with a search for lower electronic states, 2 runs (170 to 175 atoms): 303 to 779 s each on 32 vCPUs (AMD EPYC, Intel Xeon).", "a search for a fragment's poses with the learned potential PET-MAD (105 atoms): 440 s on 16 vCPUs (AMD EPYC).", "a search for a step's saddles with the learned potential PET-MAD, 2 runs (105 to 175 atoms): 1,473 to 3,358 s each on 16 vCPUs (AMD EPYC, Intel Xeon).", "a search for a fragment's poses among spectators with the learned potential PET-MAD (175 atoms): 1,880 s on 16 vCPUs (Intel Xeon).", "rev-vdW-DF2 search for a saddle and its ends in our DFT code, with the learned potential PET-MAD choosing the steps (175 atoms): 4,317 s on 16 vCPUs (Intel Xeon).", "r²SCAN+rVV10 single point on a slab in our DFT code, with a search for lower electronic states, 2 runs (170 to 175 atoms): 345 to 817 s each on 16 vCPUs (AMD EPYC, Intel Xeon).", "optB88-vdW single point on a slab in our DFT code, with a search for lower electronic states, 2 runs (170 to 175 atoms): 108 to 261 s each on 16 vCPUs (AMD EPYC, Intel Xeon).", "RPBE single point on a slab in our DFT code, with a search for lower electronic states, 2 runs (170 to 175 atoms): 95 to 311 s each on 16 vCPUs (AMD EPYC, Intel Xeon).", "rev-vdW-DF2 single point on a slab in our DFT code, with a search for lower electronic states (170 atoms): 82 s on 16 vCPUs (AMD EPYC).", "rev-vdW-DF2 force constants of an adsorbate by finite differences in our DFT code (175 atoms): 2,073 s on 16 vCPUs (Intel Xeon)."]}